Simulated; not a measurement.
{"formula": "Mg2Co3As", "space_group": "R-3m", "property": "magnetic moments under pressure", "method": {"name": "r²SCAN, from cells of slightly less and more volume with the shape and atoms relaxed, at 0 K", "program": "dft", "known_error": "In our tests of r²SCAN on three strongly magnetic metals, the net moment's fall with pressure was within 12% of the measured one in two of them, but three times too small in YFe₂, and in 29 crystals whose d ln m/d ln V was 1 or more, another meta-GGA found no magnetic order in half, and typically differed by a factor of two in the rest."}, "notes": ["The remaining notes are on the crystal's structure and ground state.", "r²SCAN puts the magnetic metals Cr, Fe and Co too low in energy beside many of their compounds, so one that has been made can seem unstable, most of all where that element is among its competing phases.", "r²SCAN can give a metal moments that are too large, or that the real one lacks, and can choose the wrong order."], "structure": {"cell": {"a": 4.994, "c": 11.328}, "sites": [["Mg", "6c", 0, 0, 0.3769], ["Co", "9d", 0.5, 0, 0.5], ["As", "3a", 0, 0, 0]], "relaxed_in": "r²SCAN", "starting_structure": "a calculated one from the Alexandria database"}, "values": {"log_moment_slope_with_log_volume": 1.46, "hydrostatic_bulk_modulus_GPa": 119}, "ground_state": {"method": "r²SCAN", "program": "dft", "energy_above_hull_meV_per_atom": 205, "magnetic_order": "antiferromagnetic"}, "notes_on_the_results": {"notes": ["With 2% less and more volume (steps of 0.02 in ln V), and the shape and atoms relaxed, in the same magnetic order, the pressure changes by +2.49 and −2.26 GPa, which is a bulk modulus of 119 GPa. Each 1% of volume changes a by 0.35% and c by 0.31%.", "The integral of the spin density's size, which is 0.75 μB per atom, changes by −2.98% when squeezed and by +2.88% when stretched, so d ln m/d ln V is 1.46."]}, "run_times": {"this_property": ["r²SCAN relaxation in a fixed cell, 5 runs (12 atoms, 675 k-points, spin-polarised): from 22 s (1 step) to 57 s (3 steps) on 16 vCPUs (Intel Xeon), summing to 2.8 min."]}}